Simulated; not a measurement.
{"formula": "HgNiPuO6", "space_group": "C2/c", "property": "electric field gradients and quadrupole couplings", "method": {"name": "r²SCAN+U (U = 2.4 eV on Ni and 1 eV on Pu)", "program": "our DFT code", "known_error": "These runs use our DFT code's usual PAW data, as the ground state did."}, "notes": ["The gradients are for atoms at rest. Vzz is the tensor's principal value of largest size. A coupling is the size of eQVzz/h, for the isotope's tabulated quadrupole moment Q (Stone, IAEA, INDC(NDS)-0833, 2021). A site's number counts its element's sites in the structure's order.", "Spin–orbit coupling is left out, which can move the gradients at and beside Hg and Pu. In our tests it moved some heavy elements' by next to nothing, and Bi's in Bi₂Se₃ by over half.", "We haven't compared a gradient at Hg with measurement, so the known error doesn't cover it.", "The gradients are those of the magnetic state, whose order, uneven filling of the orbitals or slight distortion can give a site a gradient or an asymmetry that the structure's symmetry forbids. Where it makes a site's atoms differ, the largest is given. An NQR line leaves out the hyperfine field of that order, which would split it.", "The remaining notes are on the crystal's structure and ground state.", "In our tests on oxides, the gap in r²SCAN with a U missed measured ones by 0.5 eV on average, and was about as often too wide as too narrow.", "r²SCAN+U can choose the wrong magnetic order, or give one to a crystal that really has none.", "With a U, an order of the d orbitals can distort a crystal far more than it really does."], "caution": "Some of these results are doubtful; see the notes after them.", "structure": {"cell": {"a": 5.574, "b": 8.679, "c": 10.285, "beta": 90.99}, "sites": [["Hg", "4a", 0, 0, 0], ["Ni", "4e", 0, 0.269, 0.25], ["Pu", "4e", 0, 0.6053, 0.25], ["O", "8f", 0.1117, 0.4342, 0.1459], ["O", "8f", 0.1503, 0.1245, 0.1451], ["O", "8f", 0.1525, 0.2469, 0.6467]], "relaxed_in": "r²SCAN+U (U = 2.4 eV on Ni and 1 eV on Pu)", "starting_structure": "a calculated one from the Alexandria database"}, "values": {"sites": {"Hg": {"Vzz_1e21_V_per_m2": -55.3, "asymmetry": 0.36, "Vzz_axis": "towards a neighbouring O", "isotope": "201Hg", "quadrupole_coupling_size_MHz": 518, "highest_NQR_line_MHz": 265}, "Ni": {"Vzz_1e21_V_per_m2": 1.5, "asymmetry": 0.74, "isotope": "61Ni", "quadrupole_coupling_size_MHz": 5.87, "highest_NQR_line_MHz": 3.19}, "Pu": {"Vzz_1e21_V_per_m2": null}, "O1": {"Vzz_1e21_V_per_m2": -6.81, "asymmetry": 0.92, "isotope": "17O", "quadrupole_coupling_size_MHz": 4.21, "highest_NQR_line_MHz": 1.13}, "O2": {"Vzz_1e21_V_per_m2": -11.8, "asymmetry": 0.73, "isotope": "17O", "quadrupole_coupling_size_MHz": 7.32, "highest_NQR_line_MHz": 2.02}, "O3": {"Vzz_1e21_V_per_m2": 5.22, "asymmetry": 0.88, "isotope": "17O", "quadrupole_coupling_size_MHz": 3.23, "highest_NQR_line_MHz": 0.872}}}, "ground_state": {"method": "r²SCAN+U", "program": "our DFT code", "energy_above_hull_meV_per_atom": 180, "magnetic_order": "antiferromagnetic", "kind_of_order_is_decided_in_this_method": false}, "notes_on_the_results": {"notes": ["In 10²¹ V/m², Vzz comes out as −69.6 (asymmetry 0.07) at Pu. That isn't given as a value, since the f shell may be partly filled, and this calculation can't be relied on for which of its orbitals are filled.", "The gradient at Ni is less sure than the known error says. In our repeats of gradients over 0.3 × 10²¹ V/m² that passed our other checks, our DFT code's and VASP's sizes differed by over a quarter at 17 of 48 sites of Ni, against 4% of the sites of most other elements.", "Where the asymmetry is near 1, Vzz's sign and axis say little.", "The remaining notes are on the crystal's structure and ground state.", "The crystal's relaxation began in space group P-31c with 18 atoms in the primitive cell, and didn't keep that symmetry.", "The ground state's moments on plutonium are the spins alone, without the orbital moments that spin–orbit coupling brings. The real moments on plutonium, and their order, may be quite different, or they may vanish.", "The magnetic order is undecided, since the lowest states are too close to rank with confidence.", "The electrons with a U may settle in several states, and this is the lowest that a search found in this cell.", "We don't give the ground state's band gap and the band gap with spin–orbit coupling, which are in doubt."]}, "run_times": {"this_property": ["Our DFT code, r²SCAN+U single point with electric field gradients (36 atoms, 80 k-points, spin-polarised): 3.1 min on 16 vCPUs (Intel Xeon)."]}}